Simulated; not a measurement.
{"formula": "V2Ni3Ga", "space_group": "Cmmm", "property": "magnetocrystalline anisotropy and orbital moments", "method": {"name": "r²SCAN with spin–orbit coupling, in the projected form, by second variation, summed by tetrahedra", "program": "dft", "known_error": "On 20 ferromagnetic metals in our tests, given their measured structures and orders, it had the measured easy direction for 16 and the anisotropy constant within a factor of two for 10, but another order can reverse its sign. r²SCAN has no unique form for spins that can tilt. On 60 random magnets with small cells, in the DFT code but with smearing, older PAW data and coarser k-meshes, the spin–orbit part in its multicollinear form, which we trust less, differed from the projected form's by a median of 21%, and had the other sign for 6. In the projected form, second variation came within 10% of self-consistent runs for 56 of the 58 of those that had both."}, "notes": ["The anisotropy field is 2K/M, the magnetic hardness is √(K/μ₀M²), and the bound on the energy product is for a coercivity as large as that field.", "The anisotropy is for 0 K, and includes the dipolar energy. We haven't tested the orbital moments against measurements.", "An element's sites are numbered as they come in the structure.", "The remaining notes are on the crystal's structure and ground state.", "r²SCAN can give a metal moments that are too large, or that the real one lacks, and can choose the wrong order."], "structure": {"cell": {"a": 3.811, "b": 11.184, "c": 3.409}, "sites": [["V", "4i", 0, 0.3305, 0], ["Ni", "2c", 0.5, 0, 0.5], ["Ni", "4j", 0, 0.1678, 0.5], ["Ga", "2a", 0, 0, 0]], "relaxed_in": "r²SCAN", "starting_structure": "a calculated one from the Alexandria database"}, "values": {"anisotropy_constant_MJ_per_m3": 0.07, "anisotropy_energy_meV_per_magnetic_atom": 0.0064, "easy_axis": "b", "hard_axis": "a", "direction_is_clear_of_the_k_point_error": true, "anisotropy_field_T": 0.25, "magnetic_hardness_parameter": 0.43, "bound_on_the_energy_product_kJ_per_m3": 89, "spin_magnetisation_T": 0.7, "orbital_moments_μB": {"spins along b": {"V": -0.001, "Ni1": 0.024, "Ni2": 0.021}, "spins along c": {"V": -0.004, "Ni1": 0.027, "Ni2": 0.03}}}, "ground_state": {"method": "r²SCAN", "program": "dft", "energy_above_hull_meV_per_atom": 69, "magnetic_order": "ferromagnetic"}, "notes_on_the_results": {"notes": ["Spin–orbit coupling is added to the collinear state by second variation. In r²SCAN the spin moments within atomic spheres are V 1.23, Ni1 0.50, Ni2 0.57 μB. The magnetic atoms are taken to be those of V, Ni1 and Ni2.", "The easiest direction is b. Spins along c cost 0.0064 meV per magnetic atom more, and along a, the hardest, 0.0084. The barrier between the first two is K = 0.070 MJ/m³, to within about 0.017 from the k-points and how they are summed.", "In meV per magnetic atom, the energy along c less that along b is made of +0.0094 from spin–orbit coupling in second variation with smearing, −0.0014 from removing the smearing and −0.0016 from the dipolar fields between the atoms (without a sample's shape). Half the change in each element's spin–orbit energy is V +0.0067, Ni +0.0087, Ga −0.0057. That splits what two elements cause together equally between them, and would add up to the first part if second order were exact.", "Orbital moments are means over a site's atoms, projected on orthogonalised (Löwdin) atomic orbitals, in second variation, and positive where parallel to the atom's spin.", "The dipolar part is summed over the spin density of the run without spin–orbit coupling. It leaves out each atom's field on itself, taking an atom to be all the points that lie nearest to it. With touching spheres as the atoms, it would be −0.0014 meV per magnetic atom, in place of −0.0016.", "In its projected form, r²SCAN sees the spin density only along the direction that is being tested, so a tilt of the spins away from that direction has no exchange field.", "The finest k-mesh has 5,280 points. The directions' energies are summed on it by tetrahedra, which have no smearing but converge more slowly with the k-mesh. The density, the spin and orbital moments and the elements' shares have a Gaussian smearing of 0.1 eV. The PAW data and the cutoff, of 528 eV, are the defaults of the DFT code."]}, "run_times": {"this_property": ["r²SCAN single point (6 atoms, 660 k-points, spin-polarised): 26 s on 4 vCPUs (Intel Xeon).", "NumPy and SciPy, dipolar sum over the spin density: 3 s on 4 vCPUs (Intel Xeon).", "r²SCAN single point with force-theorem magnetic anisotropy, continued from the converged state (6 atoms, 660 k-points, 5,280-point k-mesh for the non-self-consistent bands, spin-polarised): 4.9 min on 4 vCPUs (Intel Xeon).", "Together these used 21 vCPU-minutes."]}}